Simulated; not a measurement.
{"material": "amorphous Ta₈₃Hf₁₁Ti₆ oxide", "family": "amorphous high-κ oxides", "design": {"base": "Ta", "second": "Hf", "second_percent": 11, "third": "Ti", "third_percent": 6, "fourth": null, "fourth_percent": 0, "nitrogen": 0}, "nominal_atomic_percent": {"Hf": 3.22, "O": 70.72, "Ta": 24.3, "Ti": 1.76}, "method": "The learned potential PET-MAD-S 1.6 cooled 6 melts of about 99 atoms (starting temperature 4300 to 4400 K) at 94 to 98 K/ps, with its pressure corrected to DFT's, to 45% of their starting temperature, and then to 300 K in a few ps. r²SCAN+rVV10 then relaxed each glass's atoms and volume at 0 K. Springs kept the hot anions from pairing. So fast a quench leaves more disorder than a real glass has, and the composition may really crystallise or unmix. VASP then calculated the cells in r²SCAN+rVV10 at one k-point, without spin. A cell counts as relaxed if no force is over 0.15 eV/Å. A learned potential proposes how the ions follow a strain or a field, and directions in which it slides are pinned. That can leave one cell's modulus a fifth too high. The moduli are Voigt's averages, an upper bound. Neighbours are counted within 1.32 times the cation's usual distance to its three nearest anions, and their means are over the cations. The mean bond length averages each kind of bond's median. The formation energy is from the elements' crystals and molecules, whose runs had their own cutoff and k-meshes, with no correction. The electrons' responses are plain r²SCAN's. The spectrum is of independent electrons on a finer mesh, with the empty bands raised by HSE06's shift. Tauc's line is fitted where α is 30,000 to 200,000 per cm, and no gap is given where it ends well below the cells' lowest transitions. The index is at 633 nm, from ε∞ in a finite field, with that spectrum's dispersion.", "check_against_measurements": {"summary": "Against measurements on dense films and bulk glasses of oxides and oxynitrides, this method's mean error, and its root-mean-square error in a change, were: density 1% low and 5% (45 cases); Young's modulus 18% low and 21% (29 cases); index 1% high and 3% (34 cases); dielectric constant κ 3% low and 37% (76 cases); Tauc gap 13% low and 23% (31 cases, and 1 with no value). Over amorphous materials of all sorts, they were 1% high and 2% for 50 bond lengths, and 1% high and 13% for 53 coordination numbers. No formation energy or thermal conductivity was compared.", "properties": {"density": {"bar": "met", "least_change_taken_as_resolved": "12%"}, "Young's modulus": {"bar": "missed, with an error in a change of 21% (23% among films), against a bar of 11% and 64% for predicting no change", "least_change_taken_as_resolved": "26%"}, "refractive index": {"bar": "missed, with an error in a change of 4.1% among films, against a bar of 3.5% and 19% for predicting no change", "least_change_taken_as_resolved": "7%"}, "dielectric constant κ": {"bar": "missed, with an error in a change of 37% (45% among films), against a bar of 15% and 90% for predicting no change", "least_change_taken_as_resolved": "57%"}, "Tauc gap": {"bar": "missed, with an error in a change of 23%, against a bar of 9% and 39% for predicting no change", "least_change_taken_as_resolved": "26%"}, "mean bond length": {"bar": "missed, with an error in a change of 2.7% among films, against a bar of 2% and 22% for predicting no change", "least_change_taken_as_resolved": "4%"}, "mean coordination number": {"bar": "missed, with an error in a change of 13% (15% among films), against a bar of 10% and 69% for predicting no change", "least_change_taken_as_resolved": "17%"}}}, "density_g_per_cm3": {"mean": 7.46, "standard_error": 0.106, "cells": 6}, "youngs_modulus_gpa": {"mean": 98.632, "standard_error": 7.982, "cells": 5}, "refractive_index": {"mean": 2.099, "standard_error": 0.022, "cells": 4}, "static_dielectric_constant": {"mean": 18.001, "standard_error": 0.603, "cells": 4}, "tauc_gap_ev": {"mean": 4.597, "standard_error": 0.079, "cells": 4}, "mean_coordination": {"mean": 5.724, "standard_error": 0.068, "cells": 6}, "mean_bond_length_angstrom": {"mean": 1.977, "standard_error": 0.006, "cells": 6}, "formation_energy_ev_per_atom": {"mean": -3.102, "standard_error": 0.003, "cells": 6}, "reuss_lower_bound_on_youngs_modulus_gpa": 81.782, "neighbours": {"Hf": {"O": {"number": 6.368, "median_distance_angstrom": 2.095}}, "O": {"Hf": {"number": 0.288, "median_distance_angstrom": 2.095}, "Ta": {"number": 1.95, "median_distance_angstrom": 1.965}, "Ti": {"number": 0.133, "median_distance_angstrom": 1.896}}, "Ta": {"O": {"number": 5.688, "median_distance_angstrom": 1.965}}, "Ti": {"O": {"number": 5.091, "median_distance_angstrom": 1.896}}}, "spectrum": {"note": "Near and below the gap it includes the defect states that so fast a quench leaves.", "photon_energy_ev": [3.6, 4.1, 4.6, 5.1, 5.6, 6.1, 6.6, 7.1, 7.6], "epsilon_2": [0.0, 0.0, 0.033, 0.649, 2.27, 4.27, 5.343, 5.525, 5.145]}, "notes_on_the_results": {"remarks": ["Cell 4 gave no elastic constants. They came out unstable, which this method's noise can cause.", "HSE06's highest filled and lowest empty levels at Γ, which may be a defect's, lie 4.69, 4.58, 4.80, 4.37 eV apart in the cells. It puts the six levels on each side of the gap 1.10 eV further apart, on average, than r²SCAN does.", "Tauc's line is fitted to the cells' mean r²SCAN spectrum of independent electrons, raised by that much, where α is 30,000 to 200,000 cm⁻¹. α first reaches 10,000 cm⁻¹ at 4.75 eV and 100,000 cm⁻¹ at 5.25 eV.", "The cells' own indices are 2.076, 2.156, 2.054, 2.109, and those cells' mean density is 7.425 g/cm³."]}, "run_times": ["melt and quench on the learned potential PET-MAD-S 1.6 (with VASP's single points, to correct its pressure), 6 runs (99 atoms): 5,503 to 7,872 s each on 4 vCPUs (AMD EPYC).", "r²SCAN+rVV10 relaxation in VASP, 6 runs (99 atoms): 983 to 4,761 s each on 16 vCPUs (AMD EPYC, Intel Xeon).", "r²SCAN response to a field in VASP, 4 runs (99 atoms): 1,468 to 2,932 s each on 16 vCPUs (AMD EPYC, Intel Xeon).", "r²SCAN+rVV10 force constants in VASP, 4 runs (99 atoms): 444 to 911 s each on 16 vCPUs (AMD EPYC, Intel Xeon).", "r²SCAN+rVV10 elastic constants in VASP, 5 runs (99 atoms): 909 to 1,899 s each on 16 vCPUs (AMD EPYC, Intel Xeon).", "HSE06 levels in VASP, 4 runs (99 atoms): 170 to 355 s each on 16 vCPUs (AMD EPYC, Intel Xeon).", "r²SCAN optical spectrum in VASP, 4 runs (99 atoms): 588 to 1,003 s each on 16 vCPUs (AMD EPYC, Intel Xeon).", "r²SCAN+rVV10 elastic constants in VASP, with no result: 1,108 s on 16 vCPUs (Intel Xeon)."]}